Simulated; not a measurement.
{"formula": "FeNiIr6", "space_group": "P4/mmm", "property": "magnetocrystalline anisotropy and orbital moments", "method": {"name": "r²SCAN with spin–orbit coupling, in the projected form, by second variation, summed by tetrahedra", "program": "dft", "known_error": "On 20 ferromagnetic metals in our tests, given their measured structures and orders, it had the measured easy direction for 16 and the anisotropy constant within a factor of two for 10, but another order can reverse its sign. r²SCAN has no unique form for spins that can tilt. On 60 random magnets with small cells, in the DFT code but with smearing, older PAW data and coarser k-meshes, the spin–orbit part in its multicollinear form, which we trust less, differed from the projected form's by a median of 21%, and had the other sign for 6. In the projected form, second variation came within 10% of self-consistent runs for 56 of the 58 of those that had both."}, "notes": ["The anisotropy field is 2K/M, the magnetic hardness is √(K/μ₀M²), and the bound on the energy product is for a coercivity as large as that field.", "With so heavy an element, second variation can be a third off a self-consistent result.", "The anisotropy is for 0 K, and includes the dipolar energy. We haven't tested the orbital moments against measurements.", "An element's sites are numbered as they come in the structure.", "The remaining notes are on the crystal's structure and ground state.", "r²SCAN puts the magnetic metals Cr, Fe and Co too low in energy beside many of their compounds, so one that has been made can seem unstable, most of all where that element is among its competing phases.", "r²SCAN can give a metal moments that are too large, or that the real one lacks, and can choose the wrong order."], "caution": "The crystal's structure or ground state is in some doubt; see the notes after the results.", "values": {"anisotropy_constant_MJ_per_m3": 1.69, "anisotropy_energy_meV_per_magnetic_atom": 0.58, "easy_axis": "a", "hard_axis": "b", "direction_is_clear_of_the_k_point_error": true, "anisotropy_field_T": 18, "magnetic_hardness_parameter": 6.16, "bound_on_the_energy_product_kJ_per_m3": 11, "spin_magnetisation_T": 0.24, "orbital_moments_μB": {"spins along a": {"Fe": 0.081, "Ni": 0.004, "Ir1": 0.035, "Ir2": 0.053, "Ir3": 0.05}, "spins along c": {"Fe": 0.095, "Ni": -0.012, "Ir1": 0.014, "Ir2": 0.072, "Ir3": 0.051}}}, "structure": {"cell": {"a": 3.792, "c": 7.587}, "sites": [["Fe", "1a", 0, 0, 0], ["Ni", "1b", 0, 0, 0.5], ["Ir", "1c", 0.5, 0.5, 0], ["Ir", "1d", 0.5, 0.5, 0.5], ["Ir", "4i", 0, 0.5, 0.2509]], "relaxed_in": "r²SCAN", "starting_structure": "a calculated one from the Alexandria database"}, "ground_state": {"method": "r²SCAN", "program": "dft", "energy_above_hull_meV_per_atom": 77, "magnetic_order": "ferrimagnetic"}, "notes_on_the_results": {"notes": ["In the calculated order, spins are opposed in half of the Fe–Fe pairs at 3.79 Å and in none of the Ni–Ni pairs at 3.79 Å. The real crystal's pattern can be another.", "Spin–orbit coupling is added to the collinear state by second variation. In r²SCAN the spin moments within atomic spheres are Fe ±3.20; Ni 0.89; Ir1 0.10; Ir2 0.31; Ir3 0.27, 0.24 and 0.21 μB. The magnetic atoms are taken to be those of Fe and Ni.", "The easiest direction is a. Spins along c cost 0.58 meV per magnetic atom more, and along b, the hardest, 2.57. The barrier between the first two is K = 1.69 MJ/m³, to within about 0.26 from the k-points and how they are summed. The order has less symmetry than the crystal, and these directions are for one of its domains.", "In meV per magnetic atom, the energy along c less that along a is made of +0.390 from spin–orbit coupling in second variation with smearing, +0.175 from removing the smearing and +0.011 from the dipolar fields between the atoms (without a sample's shape). Half the change in each element's spin–orbit energy is Fe −0.027, Ni +0.050, Ir +0.135. That splits what two elements cause together equally between them, and would add up to the first part if second order were exact. Here the shares add up to +0.158, which is far from it, so they are at best a rough guide to which element causes the anisotropy.", "Orbital moments are means over a site's atoms, projected on orthogonalised (Löwdin) atomic orbitals, in second variation, and positive where parallel to the atom's spin.", "The dipolar part is summed over the spin density of the run without spin–orbit coupling. It leaves out each atom's field on itself, taking an atom to be all the points that lie nearest to it.", "In its projected form, r²SCAN sees the spin density only along the direction that is being tested, so a tilt of the spins away from that direction has no exchange field.", "The finest k-mesh has 6,750 points. The directions' energies are summed on it by tetrahedra, which have no smearing but converge more slowly with the k-mesh. The density, the spin and orbital moments and the elements' shares have a Gaussian smearing of 0.1 eV. The PAW data and the cutoff, of 627 eV, are the defaults of the DFT code.", "The remaining notes are on the crystal's structure and ground state.", "In its magnetic order, a distortion shifts atoms by up to 0.02 Å, which is averaged out in the structure that is given."]}, "run_times": {"this_property": ["r²SCAN single point (16 atoms, 250 k-points, spin-polarised): 83 s on 8 vCPUs (Intel Xeon).", "NumPy and SciPy, dipolar sum over the spin density: 18 s on 8 vCPUs (Intel Xeon).", "r²SCAN single point with force-theorem magnetic anisotropy, continued from the converged state, 2 runs (16 atoms, 250 k-points, spin-polarised): 15 min (2,000-point k-mesh for the non-self-consistent bands) and 36 min (6,750-point k-mesh for the non-self-consistent bands) on 8 vCPUs (Intel Xeon).", "Together these used 7.1 vCPU-hours."]}}